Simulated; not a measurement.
{"formula": "La3BiAsO", "space_group": "P2_1/m", "property": "surface energy and work function", "of": {"face": "(1 0 0)", "termination": "La, with As at 0.73 Å beneath it as cut"}, "method": {"name": "r²SCAN+rVV10 on a slab", "program": "dft", "known_error": "In our r²SCAN tests, work functions were 0.2 eV too low on average and up to 0.7 (37 faces of 16 crystals), and five elements' mean surface energies within 21% of measurement; compounds' are untested."}, "notes": ["The surface stress is rough: in our test on one face of a metal, it went from 0.8 to 1.9 N/m with the mesh and the thickness.", "The cut breaks 9.8 La–As (3.04 Å) bonds per nm², for the two new faces together.", "The slab is bare and stoichiometric. A learned potential (PET-OMat) chose its cut and starting positions, from which r²SCAN+rVV10 relaxed it. A reconstruction may have been missed, and no other thickness was tried.", "The values leave out spin–orbit coupling."], "values": {"surface_energy_J_per_m2": 1.08, "work_function_eV": 2.54, "tensile_surface_stress_averaged_over_directions_N_per_m": -0.2, "outer_atoms_move_out_from_slab_middle_A": {"La": -0.1}}, "structure": {"cell": {"a": 9.162, "b": 4.336, "c": 9.38, "beta": 101.64}, "sites": [["La", "2e", 0.0743, 0.25, 0.3315], ["La", "2e", 0.3326, 0.25, 0.98], ["La", "2e", 0.6122, 0.25, 0.3498], ["Bi", "2e", 0.6721, 0.25, 0.7249], ["As", "2e", 0.1556, 0.25, 0.6582], ["O", "2e", 0.5853, 0.25, 0.0912]], "relaxed_in": "r²SCAN+rVV10", "starting_structure": "a calculated one from the Alexandria database", "slab": {"atoms": 24, "thickness_A": 17.9, "surface_cell": {"a": 4.34, "b": 9.38, "gamma": 90.0}}}, "ground_state": {"method": "r²SCAN+rVV10", "program": "dft", "energy_above_hull_meV_per_atom": 48, "magnetic_order": "none"}, "run_times": {"this_property": ["The learned potential PET-OMat, first guess at the structure, which DFT may not use (12 atoms): 9 s on 4 vCPUs (AMD EPYC).", "The learned potential PET-OMat, screening and relaxations of candidate slabs, 3 runs (at most 112 atoms): from 31 s (1 face) to 4.2 min (13 faces) on 16 vCPUs (AMD EPYC), summing to 5.3 min.", "r²SCAN+rVV10 relaxation in a fixed cell, 3 runs (24 atoms, 36 k-points, cell with vacuum): from 66 s (6 steps) to 84 s (5 steps) on 16 vCPUs, summing to 3.8 min.", "r²SCAN+rVV10 single point, 6 runs: from 26 s to 62 s (both of those: 12 atoms, 624 k-points) on 16 vCPUs, summing to 4.0 min.", "Together these used 3.5 vCPU-hours.", "These runs were for 3 cuts of its faces together."]}}